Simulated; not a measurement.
{"formula": "PdAu3", "space_group": "Pm-3m", "property": "orbital make-up of the electronic states", "method": {"name": "r²SCAN, with Löwdin's projections of the states", "program": "our DFT code", "known_error": "In our tests on 61 crystals, our DFT code and VASP agreed within 0.05 eV on a centre and 1 point on a share nine times in ten, but another choice of orbitals often changes a share by 10 to 60% of itself, and typically moves a centre by 0.1 eV, or by 0.3 for an early metal's d and 0.7 for a metal's p."}, "notes": ["Our DFT code projects the states on free atoms' orbitals, made orthogonal by Löwdin's method, and our own script averages over energy, so counts and shares are approximate.", "A shell's centre is the mean energy of the middle 80% of its filled states, over all its element's atoms, and its marks are the means around their 10% and 90% points. Its count includes its share of the bonds, so a formally empty shell has one too.", "Energies are from the Fermi level, and states are counted down to −12 eV. A shell may have gaps between its marks, so its centre is a mean and needn't be a level. Weight in a distant band can pull a mark far out, and the centre too.", "Densities of states are of both spins, and are converged to about 5%, except beside narrow peaks and in dips. Those at the Fermi level are averaged over about 0.1 eV, so beside a steep edge they take in its tail.", "These states are calculated without spin–orbit coupling, which would split Au 5d."], "caution": "Some of these results are doubtful; see the notes after them.", "structure": {"cell": {"a": 4.067}, "sites": [["Pd", "1a", 0, 0, 0], ["Au", "3c", 0, 0.5, 0.5]], "relaxed_in": "r²SCAN", "starting_structure": "a calculated one from the Alexandria database"}, "values": {"filled_shells": {"Pd 4d": {"electrons_per_atom": 9.5, "centre_eV": -2.01, "lower_mark_eV": -4.8, "upper_mark_eV": -0.8}, "Au 5d": {"electrons_per_atom": 9.7, "centre_eV": -4.09, "lower_mark_eV": -6.0, "upper_mark_eV": -1.7}}, "states_at_the_fermi_level_per_eV_per_atom": 0.32, "mean_states_per_eV_per_atom_in_ranges_from_the_fermi_level": {"−1.5 to 0 eV": 1.17, "−0.3 to 0 eV": 0.33, "0 to 0.3 eV": 0.36, "0 to 1.5 eV": 0.25}, "shares_at_the_fermi_level_percent": {"Au 5d": 30, "Pd 4d": 18, "the rest": 52}, "states_at_the_fermi_level_per_eV_per_atom_of_its_element": {"Pd 4d": 0.23, "Au 5d": 0.13}}, "ground_state": {"method": "r²SCAN", "program": "our DFT code", "energy_above_hull_meV_per_atom": 7, "magnetic_order": "none"}, "notes_on_the_results": {"notes": ["Within 1.5 eV of the Fermi level the density of states, per eV and atom and averaged over about 0.1 eV, is highest (2.68) at the lower end of that range. Within 1.5 eV of the Fermi level it is lowest (0.17) at +0.70 eV.", "The rest of the states lies in shells that aren't named, such as most elements' outer s, or in no orbital, as between the atoms. At the Fermi level it is so large that the named shells are a poor description. Most metals' empty p shells aren't projected on, so their neighbours' counts and shares take in part of that weight.", "The remaining notes are on the crystal's structure and ground state.", "The crystal lies 7 meV per atom above another structure of this formula, one built by analogy with a form of PdCu₃, in space group P4/mmm."]}, "run_times": {"this_property": ["Our DFT code, r²SCAN single point with density of states (4 atoms, 9×9×9 k-mesh, 16×16×16 k-mesh for the density of states): 23 s on 4 vCPUs (Intel Xeon)."]}}